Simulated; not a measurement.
{"formula": "CaMgAl", "space_group": "Imma", "property": "orbital make-up of the electronic states", "method": {"name": "r²SCAN, with Löwdin's projections of the states", "program": "our DFT code", "known_error": "In our tests on 61 crystals, our DFT code and VASP agreed within 0.05 eV on a centre and 1 point on a share nine times in ten, but another choice of orbitals often changes a share by 10 to 60% of itself, and typically moves a centre by 0.1 eV, or by 0.3 for an early metal's d and 0.7 for a metal's p."}, "notes": ["Our DFT code projects the states on free atoms' orbitals, made orthogonal by Löwdin's method, and our own script averages over energy, so counts and shares are approximate.", "A shell's centre is the mean energy of the middle 80% of its filled states, over all its element's atoms, and its marks are the means around their 10% and 90% points. Its count includes its share of the bonds, so a formally empty shell has one too.", "Energies are from the Fermi level, and states are counted down to −17 eV. A shell may have gaps between its marks, so its centre is a mean and needn't be a level. Weight in a distant band can pull a mark far out, and the centre too.", "Densities of states are of both spins, and are converged to about 5%, except beside narrow peaks and in dips. Those at the Fermi level are averaged over about 0.1 eV, so beside a steep edge they take in its tail.", "The rest of the states lies in shells that aren't named, such as most elements' outer s, or in no orbital, as between the atoms. Most metals' empty p shells aren't projected on, so their neighbours' counts and shares take in part of that weight.", "The empty d shell of Ca is projected on for the shares, and not for the counts.", "The d shell of Ca is wide enough to take in part of the neighbours' states, so its weight at the Fermi level can be too high."], "structure": {"cell": {"a": 5.91, "b": 5.945, "c": 8.301}, "sites": [["Ca", "4e", 0, 0.25, 0.6301], ["Mg", "4c", 0.25, 0.25, 0.25], ["Al", "4a", 0, 0, 0]], "relaxed_in": "r²SCAN", "starting_structure": "a calculated one from the Alexandria database"}, "values": {"filled_shells": {"Al 3p": {"electrons_per_atom": 3.2, "centre_eV": -2.13, "lower_mark_eV": -4.9, "upper_mark_eV": -0.5}}, "states_at_the_fermi_level_per_eV_per_atom": 0.55, "mean_states_per_eV_per_atom_in_ranges_from_the_fermi_level": {"−1.5 to 0 eV": 0.51, "−0.3 to 0 eV": 0.53, "0 to 0.3 eV": 0.53, "0 to 1.5 eV": 0.53}, "shares_at_the_fermi_level_percent": {"Ca 3d": 37, "Al 3p": 33, "the rest": 30}, "states_at_the_fermi_level_per_eV_per_atom_of_its_element": {"Ca 3d": 0.61, "Al 3p": 0.55}}, "ground_state": {"method": "r²SCAN", "program": "our DFT code", "energy_above_hull_meV_per_atom": 35, "magnetic_order": "none"}, "notes_on_the_results": {"notes": ["Within 1.5 eV of the Fermi level the density of states, per eV and atom and averaged over about 0.1 eV, is highest (0.64) at +1.15 eV. Within 1.5 eV of the Fermi level it is lowest (0.39) at the upper end of that range."]}, "run_times": {"this_property": ["Our DFT code, r²SCAN single point with density of states, 2 runs (6 atoms, 9×9×9 k-mesh, 16×16×16 k-mesh for the density of states): 14 to 19 s each on 16 vCPUs (AMD EPYC).", "Of these, the runs added for the analysis of the shells (methods run: r²SCAN) used 3.7 vCPU-minutes.", "Of these, the runs added for the analysis of the Fermi level (methods run: r²SCAN) used 5.1 vCPU-minutes.", "A calculation may also rest on runs that weren't added for it."]}}